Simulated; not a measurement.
{"formula": "Mg2(BO3)F", "space_group": "Pnma", "property": "point defect", "of": {"defect": "N on O's site", "site": ["O", "4c", 0.2387, 0.25, 0.0025]}, "method": {"name": "HSE06 supercell at one k-point, with the atoms held where r²SCAN left them after a search in PBEsol, and corrected for its size", "program": "VASP 6.6.1, with our DFT code for the band gap and the permittivities, and pydefect 0.10.1 for the correction"}, "notes": ["Only the nearest neighbours are listed, so longer bonds may be left out.", "The remaining notes are on the crystal's structure and ground state.", "The gap in r²SCAN is typically 20 to 30% too narrow, by our tests."], "caution": "Some of these results are doubtful; see the notes after them.", "structure": {"cell": {"a": 9.328, "b": 3.091, "c": 9.41}, "sites": [["Mg", "4c", 0.1017, 0.25, 0.1813], ["Mg", "4c", 0.1345, 0.25, 0.57], ["B", "4c", 0.173, 0.25, 0.87], ["O", "4c", 0.0285, 0.25, 0.8571], ["O", "4c", 0.2387, 0.25, 0.0025], ["O", "4c", 0.2569, 0.25, 0.7483], ["F", "4c", 0.0081, 0.25, 0.39]], "relaxed_in": "r²SCAN", "starting_structure": "a measured one from the Crystallography Open Database"}, "values": {"host_band_gap_eV": 6.54, "stable_charges": [0, -1], "transition_levels": [{"charges": "0/-1", "above_valence_band_eV": 2.88, "below_conduction_band_eV": 3.66}]}, "ground_state": {"method": "r²SCAN", "program": "our DFT code", "energy_above_hull_meV_per_atom": 4, "magnetic_order": "none"}, "notes_on_the_results": {"notes": ["Charges from +1 to −1 were calculated, in a supercell of 112 atoms whose images lie 11.2 Å apart. There, at one mean-value k-point, away from Γ, VASP relaxed eleven defect structures with PBEsol, and then, with r²SCAN, the best at each charge that the defect held. A relaxation stops, often at its first step in the second functional, once it is predicted to gain under 4 meV more in the first or 8 meV in the second, and that gain is counted. One that runs out of steps may have up to 50 meV left. The size correction (after Kumagai and Oba) uses a static permittivity of 5.9 to 9.1 by axis. Of three sites it is on the one that is lowest at a charge of −1, by 0.13 and 0.38 eV in PBEsol. Its other charges were started only there, and on another site its levels may differ.", "VASP then ran HSE06 on three of the defect's structures and on the perfect cell, with the atoms held. Those are the states that were stable in r²SCAN or might become so, and the hybrid hasn't tested any other charge. The valence-band top is the perfect cell's highest level, moved by r²SCAN's step from its k-point to the true top, and the gap of 6.5 eV is HSE06's by our DFT code.", "As the Fermi level rises through the gap, the defect's charge goes from 0 to −1. (0/−1) lies 2.88 eV above the valence-band top and 3.66 eV below the conduction-band bottom. No positive state was found to be stable in the gap (though the crossing (+1/0) lies only 0.37 eV inside the valence band).", "Counting from the valence-band top, the study from r²SCAN's energies, in the same gap, has (+1/0) at 0.25 eV; (0/−1) at 2.98 eV.", "At a charge of −1, it has 1 B at 1.39 Å and 3 Mg at 1.99 to 2.03 Å, where O had 1 B at 1.39 Å and 3 Mg at 2.05 to 2.11 Å. At a charge of 0, with one unpaired electron and 78% of the atoms' spin on one N, it has 1 B at 1.41 Å and 3 Mg at 2.10 to 2.29 Å, where O had 1 B at 1.39 Å and 3 Mg at 2.05 to 2.11 Å.", "At a charge of +1, HSE06 leaves a force of 1.2 eV/Å, net of any in the perfect cell, on an atom of a localised state that misses being stable by 0.37 eV, so that state might gain up to some tenths of an eV by relaxing.", "HSE06 often makes so wide a gap too narrow, by a few tenths of an eV or, in the widest, by over 2 eV, so levels may lie further from one edge or both than is given, and one just inside the true gap may be missed."], "on_the_method": {"known_error": "Only two deep acceptors' levels were checked, which were 0.06 and 0.13 eV deeper than measured."}}, "run_times": {"this_property": ["Our DFT code, r²SCAN single point (28 atoms, 32 k-points): 9 s on 4 vCPUs (AMD EPYC).", "Our DFT code, HSE06 single point with band energies (28 atoms, 24 k-points, bands at 2 k-points): 66 s on 16 vCPUs (AMD EPYC).", "Our DFT code, r²SCAN single point with band energies (28 atoms, 108 k-points, bands at 4 k-points): 21 s on 4 vCPUs (AMD EPYC).", "Our DFT code, r²SCAN DFPT Γ-point phonons, permittivity and Born charges with their ground state (28 atoms, 32 k-points, further k-points of its own for the field's response): 67 s on 16 vCPUs (AMD EPYC).", "pydefect, finite-size charge corrections, 12 runs: 2 to 4 s each on 4 vCPUs (AMD EPYC), summing to 32 s.", "Its runs, timed or not, include those on the perfect crystal, and the semilocal search for the defect's structures."]}}